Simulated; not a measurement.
{"formula": "Cu2MoS4", "space_group": "P-42m", "property": "point defect", "of": {"defect": "Mo on S's site"}, "method": {"name": "r²SCAN+rVV10 supercell at one k-point, searched from several starting structures in PBEsol, corrected for its size, and set against HSE06's band edges", "program": "VASP 6.6.1, with our DFT code for the band edges and the permittivity, and pydefect 0.10.1 for the correction"}, "notes": ["Charges from +4 to −2 were calculated, in a supercell of 56 atoms whose images lie 10.7 Å apart. There, at one mean-value k-point, away from Γ, VASP relaxed 27 defect structures with PBEsol, and then, with r²SCAN+rVV10, the best at each charge that the defect held. A relaxation stops, often at its first step in the second functional, once it is predicted to gain under 4 meV more in the first or 8 meV in the second, and that gain is counted. One that runs out of steps may have up to 50 meV left. The size correction (after Kumagai and Oba) uses a static permittivity of 5.0 to 7.7 by axis.", "Each charge's spin was chosen at a k-point that splits degenerate levels, and in PBEsol unless another came close there, so a higher one may be the true one. An electron that might trap itself beside it wasn't sought. Only the nearest neighbours are listed, so longer bonds may be left out.", "The remaining notes are on the crystal's structure and ground state.", "r²SCAN+rVV10 puts Cu's and Ag's filled d levels too high, so such a compound's gap is typically 0.6 to 1.1 eV too narrow, and can close."], "caution": "Some of these results are doubtful; see the notes after them.", "structure": {"cell": {"a": 5.36, "c": 5.166}, "sites": [["Cu", "2e", 0.5, 0, 0], ["Mo", "1a", 0, 0, 0], ["S", "4n", 0.2404, 0.2404, 0.2494]], "relaxed_in": "r²SCAN+rVV10", "starting_structure": "a calculated one from the Alexandria database"}, "values": {"stable_charges": null, "transition_levels": null, "formation_energy_with_fermi_level_at_valence_band_top_eV": null, "formation_energy_with_fermi_level_in_mid_gap_eV": null}, "ground_state": {"method": "r²SCAN+rVV10", "program": "our DFT code", "energy_above_hull_meV_per_atom": 75, "magnetic_order": "none"}, "notes_on_the_results": {"notes": ["The band edges are HSE06's, by our DFT code, 1.8 eV apart. Aligned by the mean electrostatic potential, HSE06's valence-band top lies 0.49 eV below r²SCAN+rVV10's, and its conduction-band bottom 0.18 eV above r²SCAN+rVV10's, whose gap is 1.16 eV with the supercell's settings. Unless it is said below, a deep level stays put while those edges move, so its depth changes by that edge's shift.", "The defect's levels aren't settled, since at a charge of +4 the whole cell rearranged. Started from the same rearrangement, the perfect supercell gains nothing that matters in PBEsol, so the rearrangement is the defect's own, and reaches too far for this cell.", "The study goes on without counting those runs of the defect, so none of the numbers below is settled. That leaves no calculated state at a charge of +4, though one there may be stable. It may lie far lower, so any formation energy below may be far too high, and any charge beyond those that were calculated is a guess. As the Fermi level rises through the gap, the defect's charge goes from +2 to +1, then −1. (+2/+1) lies 0.12 eV above the valence-band top and 1.71 eV below the conduction-band bottom. (+1/−1) lies 0.74 eV above the valence-band top and 1.08 eV below the conduction-band bottom. It takes more than one electron at once, but there the charge 0 lies 0.08 eV higher, so near that a negative U isn't shown.", "At a charge of −1, with one unpaired electron and 74% of the atoms' spin on one Mo, it has 3 S at 2.38 Å, 1 Mo at 2.50 Å and 2 Cu at 2.86 Å, where S had 1 Mo at 2.23 Å and 2 Cu at 2.29 Å, and lies 1.7 Å off the site. At a charge of +1, with one unpaired electron and 63% of the atoms' spin on one Mo, it has 4 S at 2.42 to 2.80 Å, 2 Mo at 2.72 to 2.88 Å and 2 Cu at 2.95 Å, where S had 1 Mo at 2.23 Å and 2 Cu at 2.29 Å, and lies 1.5 Å off the site. At a charge of +2, it has 4 S at 2.43 to 2.69 Å, 2 Mo at 2.76 to 2.83 Å and 2 Cu at 2.91 Å, where S had 1 Mo at 2.23 Å and 2 Cu at 2.29 Å (of which 2 Cu are now 2.98 to 3.01 Å away), and lies 1.6 Å off the site.", "Formation energy, not settled: 6.02 eV with the Fermi level in mid-gap (5.33 eV at the valence-band top and 5.10 eV at the conduction-band bottom), under the conditions of growth that favour the defect most, with chemical potentials, counted from the elements at 0 K, of −2.15 eV for Mo and −0.41 eV for S, in equilibrium with solid MoS₂ from the Materials Project, solid CuS from our own calculations and solid Cu₃S₂ (structure by analogy). Under the conditions that favour it least, it costs 1.05 eV more. These energies put the crystal 75 meV per atom above its competing phases of other formulas, so it is taken as level with them, which narrows the chemical potentials' range or fixes them.", "At a charge of +1 the defect can capture an electron from the conduction-band bottom, which frees 1.00 eV. Its luminescence isn't settled, since its levels aren't, so these numbers are only for information. The atoms then move, by 11.4 amu^½ Å in mass-weighted distance, and give 0.38 eV to phonons, so the emission peaks at 0.62 eV. By the forces that set off that motion, the phonons' mean energy is 13 meV, and so the Huang–Rhys factor is 29. That makes the band 0.17 eV wide at half its height in the cold, and 0.33 eV at 300 K. The two states' parabolas cross 0.25 eV up, which is the classical barrier to capture without light. Any error in HSE06's gap passes into these energies. This capture is at the level (+1/0), 0.82 eV above the valence-band top and 1.00 eV below the conduction-band bottom. That isn't among the levels above, since the state at a charge of 0 misses being stable by 0.08 eV where it comes nearest. In that state, with two unpaired electrons and 70% of the atoms' spin on one Mo, it has 2 S at 2.38 Å, 1 Mo at 2.55 Å and 1 Cu at 2.90 Å, where S had 1 Mo at 2.23 Å and 2 Cu at 2.29 Å (of which 1 Cu is now 2.93 Å away), and lies 1.4 Å off the site.", "At a charge of +4 at least one starting structure didn't settle, or rearranged the whole cell, and is left out. Where Mo has a partly filled d or f shell, its levels are less sure, since r²SCAN misplaces such a shell. That near the valence-band top, and at so high a charge, (+2/+1) may not lie in the gap at all, given the error of the correction for the cell's size.", "These further numbers aren't settled. A state at a charge of +4 isn't counted, since the whole cell rearranged. If it is counted, then by r²SCAN+rVV10's own states, at +4, +3, +2, +1, 0, −1 and −2, the uncounted state at a charge of +4 misses being stable by 1.99 eV. A carrier in a wide orbital is counted from its band edge there, and moves with it from r²SCAN to HSE06. The energy of so spread a hole depends on the cell. At its one k-point, the perfect crystal's highest filled level lies 0.19 eV below the valence-band top.", "The remaining notes are on the crystal's structure and ground state.", "Another structure of this formula, one built by analogy with a form of Cu₂WS₄, in space group I-42m, lies 7 meV per atom below the crystal."], "on_the_method": {"known_error": "This sort of defect wasn't checked systematically, but donors' levels deeper than 0.1 eV were 0.4 eV from measured ones on average, and anion vacancies' 0.6 eV; formation energies were 0.5 eV off for Schottky and Frenkel pairs, nearly all in halides, and a like calculation of neutral oxygen vacancies was 0.8 eV off."}}, "run_times": {"this_property": ["Our DFT code, r²SCAN single point, 2 runs (7 atoms): 6 s (54 k-points) and 12 s (250 k-points) on 4 vCPUs (AMD EPYC).", "Our DFT code, r²SCAN single point with band energies, 2 runs (7 atoms, 54 k-points): 8 s (bands at 62 k-points) and 10 s (bands at 24 k-points) on 4 vCPUs (AMD EPYC).", "Our DFT code, HSE06 single point with band energies (7 atoms, 108 k-points, bands at 7 k-points): 61 s on 16 vCPUs (AMD EPYC).", "Our DFT code, r²SCAN single point with band energies (7 atoms, 128 k-points, bands at 4 k-points): 7 s on 4 vCPUs (Intel Xeon).", "Our DFT code, r²SCAN DFPT Γ-point phonons, permittivity and Born charges with their ground state (7 atoms, 96 k-points, further k-points of its own for the field's response): 15 s on 16 vCPUs (AMD EPYC).", "pydefect, finite-size charge corrections, 30 runs: 2 to 3 s each on 4 vCPUs (AMD EPYC), summing to 63 s.", "Its runs, timed or not, include those on the perfect crystal, and any on an element, but not those behind its hull of competing phases."]}}